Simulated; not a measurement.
{"material": "amorphous SiO₂/largely crystalline HfO₂ with an oxide layer of 75% Na and 25% In", "family": "dipole layers between amorphous silica and largely crystalline hafnia", "design": {"dopant": "In", "codopant": "Na", "share": 75}, "added_cations_1e14_per_cm2": {"In": 1.81, "Na": 5.44}, "method": "Learned potentials made this structure. NEP89 quenched the two films, and PET-MAD relaxed them, and then, with every mass set to 25 u, melted the middle of the stack at 5000 K, held it at 3200 K for 4.5 ps, cooled it to 1400 K in 9 ps and then to 100 K, and relaxed it. r²SCAN at 500 eV (PAW, Γ point, dipole correction) then relaxed it for up to 12 steps, towards 0.12 eV/Å. Atoms tagged 0 stayed where the potentials put them, and those tagged 2 moved as one body. The undoped stacks' and crystalline oxides' values were calculated beforehand in the DFT code, with the same PAW files. A threshold shift is the vacuum step of a blank, which is the same stack with a layer of HfO₂, less this stack's.", "check_against_measurements": "This method missed its check: for six elements, differences between mean shifts were 0.32 V off, where 0.25 was allowed and predicting no change gives 0.44. That supports a large change's direction, and not its size. The other quantities are unchecked. No measured shift was compared for In. No measured shift was compared for Na.", "limits": "There is no silicon channel, gate metal or fixed charge, and the layer was put at the interface by hand. The potentials have no explicit long-range electrostatics. PET-MAD's energies favour large dipoles more than r²SCAN's do, so it probably exaggerates differences between layers. The slab's free faces can set its gap. The melt's height is fixed by an assumed volume for each oxide, which the added thickness mostly repeats.", "note": "This is one small glass. Its step scatters from glass to glass by 0.6 to 1.2 V, depending on the layer, so only the mean of many is a prediction. A state's shares are as the DFT code divides it among the atoms, and another division would give other shares.", "zero_of_the_shifts": "The blank only adds HfO₂ to HfO₂, which should shift nothing, yet its vacuum step lies 0.26 ± 0.05 V from that of the stack with no layer, for an unknown cause. So the zero of these shifts is unsure by about that much, and those from the blank were mostly more negative than the measured ones.", "threshold_shift_of_all_cells_V": {"mean": -1.382, "standard_error": 0.087, "cells": 126, "mean_from_the_stack_with_no_layer": -1.115}, "r2SCAN": {"vacuum_step_hafnia_less_silica_eV": -1.609, "slab_gap_eV": 2.825, "highest_filled_state_shares": {"O": 0.93, "Si": 0.05, "Hf": 0.0, "Na": 0.01, "In": 0.0}, "lowest_empty_state_shares": {"O": 0.52, "Si": 0.04, "Hf": 0.1, "Na": 0.01, "In": 0.31}, "threshold_shift_V": 0.06, "largest_force_left_eV_per_angstrom": 0.496, "dopants": {"In": {"effective_coordination_number": 4.56, "oxygen_bond_angstrom": 2.105, "share_of_its_oxygens_on_Si": 0.33, "share_of_its_oxygens_on_Hf": 0.78}, "Na": {"effective_coordination_number": 4.6, "oxygen_bond_angstrom": 2.364, "share_of_its_oxygens_on_Si": 0.3, "share_of_its_oxygens_on_Hf": 0.78}}, "Si_O_Si_bridges": 44, "oxygens_on_one_Si": 8, "O_O_bonds": 0}, "structure_from_the_learned_potentials": {"cell_angstrom": [10.5, 10.5, 28.0], "elements": "O O Si O O O O O O O Si O O O Si Si O O Si Si O O Si Si O O Si O Si Si O Si Si Si Si Si O Si Si O Si O Si O O O O O Si O O O O O O Si O O O O O O O Si O O Si O O O O O Hf O O Hf O O O O O Hf Hf Hf O Hf O O O O Hf O O O Hf O O Hf Hf O O O O O O O Hf O O O Hf Hf Hf O O O O O O O O Hf O O O Hf Hf Hf O Hf O Hf O O Hf O O O O Hf Hf Hf O O Na In In Na O O O Na O O Na Na Na O", "tags": "01011101001011010000100101111100011100000000010100001111011111011111100021121221221111222221221111221121121221112112212122112112122221121122122111111111111111", "positions_angstrom": [[8.918, 8.432, 8.264], [4.244, 8.755, 12.173], [9.775, 1.052, 7.031], [7.956, 10.156, 9.948], [9.717, 8.585, 10.931], [5.656, 0.228, 10.942], [4.837, 8.443, 7.862], [1.646, 4.402, 15.251], [6.283, 1.078, 8.478], [0.777, 1.049, 6.444], [5.427, 4.228, 11.722], [5.702, 6.305, 5.434], [0.861, 0.044, 10.7], [4.489, 6.635, 9.758], [7.134, 6.383, 6.306], [0.006, 9.711, 11.786], [3.78, 4.45, 5.179], [2.109, 9.531, 5.319], [1.842, 8.138, 6.16], [5.511, 2.351, 7.833], [4.994, 2.708, 11.938], [2.535, 3.349, 7.133], [4.111, 5.93, 5.83], [7.824, 3.77, 10.225], [6.579, 3.515, 7.61], [2.008, 6.563, 10.961], [0.413, 1.36, 9.89], [2.798, 2.974, 13.327], [3.225, 5.746, 10.428], [8.421, 8.597, 9.832], [4.159, 5.885, 7.454], [8.142, 3.76, 7.332], [2.794, 3.078, 8.702], [9.749, 1.962, 12.581], [3.966, 1.935, 12.938], [1.62, 3.016, 14.446], [8.94, 2.442, 6.731], [2.239, 0.499, 6.017], [9.228, 8.556, 6.674], [8.087, 7.658, 5.904], [5.133, 6.892, 8.297], [8.111, 5.044, 6.307], [3.501, 2.99, 5.868], [4.367, 2.756, 8.902], [4.866, 2.257, 6.358], [10.18, 2.296, 11.033], [2.849, 6.98, 5.511], [6.335, 4.426, 10.377], [3.508, 9.333, 8.192], [3.264, 0.193, 7.298], [6.653, 6.576, 7.849], [2.259, 8.384, 7.729], [7.46, 7.482, 10.325], [4.166, 5.214, 11.723], [3.375, 0.695, 12.082], [4.186, 10.023, 11.236], [0.204, 7.961, 6.217], [2.68, 4.474, 9.546], [7.539, 2.178, 10.438], [6.433, 4.578, 12.984], [6.677, 9.879, 14.149], [9.58, 0.344, 12.635], [8.663, 4.085, 8.843], [6.822, 0.77, 9.98], [3.532, 9.773, 9.744], [4.788, 1.495, 14.273], [8.028, 4.269, 13.071], [1.733, 2.057, 9.313], [0.234, 2.714, 13.588], [9.102, 10.183, 6.422], [2.8, 1.732, 5.086], [9.939, 0.973, 8.651], [10.404, 7.841, 22.487], [5.154, 10.388, 19.258], [6.862, 1.852, 16.489], [6.904, 2.593, 22.49], [5.466, 2.716, 18.698], [1.657, 3.887, 22.862], [3.404, 1.118, 21.1], [1.163, 7.356, 15.064], [10.402, 9.093, 20.904], [3.404, 2.592, 22.488], [5.106, 1.061, 17.598], [0.146, 8.989, 14.925], [8.063, 7.883, 17.668], [7.472, 8.945, 15.638], [8.654, 1.448, 22.914], [3.404, 6.369, 21.102], [6.905, 6.368, 21.102], [8.652, 9.136, 22.862], [8.654, 5.256, 21.389], [0.125, 1.983, 17.785], [10.405, 6.371, 21.098], [1.653, 1.446, 22.912], [1.738, 0.82, 17.118], [8.97, 10.499, 15.789], [9.045, 7.858, 14.999], [10.179, 4.128, 18.497], [3.404, 7.842, 22.489], [5.153, 1.446, 22.913], [1.842, 10.368, 19.195], [8.711, 4.974, 14.284], [10.403, 1.119, 21.101], [3.708, 7.05, 15.677], [2.172, 7.435, 18.057], [5.154, 6.696, 22.914], [5.157, 6.471, 16.876], [6.903, 9.092, 20.905], [10.403, 3.843, 20.907], [0.82, 9.65, 16.657], [6.873, 8.933, 18.79], [8.648, 1.094, 17.463], [6.905, 7.841, 22.489], [3.197, 2.114, 17.925], [1.64, 4.449, 19.103], [5.15, 3.887, 22.862], [8.65, 3.888, 22.864], [3.596, 10.197, 17.071], [6.904, 1.119, 21.102], [6.445, 7.229, 15.525], [8.656, 6.696, 22.914], [5.154, 0.006, 21.389], [5.117, 7.872, 18.35], [8.455, 2.924, 18.321], [3.404, 3.842, 20.904], [3.644, 3.912, 18.723], [6.919, 4.152, 18.764], [1.652, 0.006, 21.386], [5.178, 5.207, 19.289], [5.154, 5.256, 21.39], [5.153, 9.136, 22.862], [8.652, 0.007, 21.389], [6.903, 3.841, 20.906], [10.269, 5.448, 17.059], [3.26, 8.934, 18.683], [1.652, 9.137, 22.86], [6.524, 10.027, 17.139], [8.663, 5.199, 19.321], [3.404, 9.091, 20.905], [10.404, 2.592, 22.49], [2.002, 6.134, 16.334], [1.653, 5.257, 21.39], [1.652, 6.696, 22.914], [8.423, 10.431, 19.085], [5.81, 7.302, 11.666], [8.469, 6.063, 16.036], [6.836, 1.374, 14.433], [4.41, 9.314, 14.37], [3.699, 4.99, 17.104], [0.839, 9.1, 13.014], [8.635, 4.434, 11.531], [1.464, 2.167, 19.692], [8.23, 2.54, 13.182], [6.816, 5.138, 17.039], [10.439, 8.397, 18.609], [2.492, 7.405, 12.933], [10.34, 6.283, 10.756], [1.774, 1.68, 15.365]]}, "structure_after_r2SCAN": {"cell_angstrom": [10.5, 10.5, 28.0], "elements": "O O Si O O O O O O O Si O O O Si Si O O Si Si O O Si Si O O Si O Si Si O Si Si Si Si Si O Si Si O Si O Si O O O O O Si O O O O O O Si O O O O O O O Si O O Si O O O O O Hf O O Hf O O O O O Hf Hf Hf O Hf O O O O Hf O O O Hf O O Hf Hf O O O O O O O Hf O O O Hf Hf Hf O O O O O O O O Hf O O O Hf Hf Hf O Hf O Hf O O Hf O O O O Hf Hf Hf O O Na In In Na O O O Na O O Na Na Na O", "tags": "01011101001011010000100101111100011100000000010100001111011111011111100021121221221111222221221111221121121221112112212122112112122221121122122111111111111111", "positions_angstrom": [[8.918, 8.432, 8.264], [4.283, 8.776, 12.128], [9.775, 1.052, 7.031], [7.904, 10.048, 9.952], [9.751, 8.475, 10.84], [5.644, 0.336, 10.944], [4.837, 8.443, 7.862], [1.362, 3.639, 15.692], [6.283, 1.078, 8.478], [0.777, 1.049, 6.444], [5.524, 4.136, 11.868], [5.702, 6.305, 5.434], [0.934, -0.066, 10.549], [4.56, 6.545, 9.778], [7.134, 6.383, 6.306], [0.092, 9.594, 11.632], [3.78, 4.45, 5.179], [2.109, 9.531, 5.319], [1.842, 8.138, 6.16], [5.511, 2.351, 7.833], [5.206, 2.627, 12.439], [2.535, 3.349, 7.133], [4.111, 5.93, 5.83], [7.853, 3.695, 10.199], [6.579, 3.515, 7.61], [2.108, 6.509, 10.999], [0.487, 1.294, 9.825], [2.868, 2.908, 13.624], [3.299, 5.669, 10.45], [8.411, 8.502, 9.819], [4.159, 5.885, 7.454], [8.142, 3.76, 7.332], [2.794, 3.078, 8.702], [9.809, 1.822, 12.442], [3.955, 1.799, 13.177], [1.541, 2.554, 14.508], [8.94, 2.442, 6.731], [2.239, 0.499, 6.017], [9.228, 8.556, 6.674], [8.087, 7.658, 5.904], [5.133, 6.892, 8.297], [8.111, 5.044, 6.307], [3.501, 2.99, 5.868], [4.367, 2.756, 8.902], [4.866, 2.257, 6.358], [10.31, 2.254, 10.964], [2.849, 6.98, 5.511], [6.322, 4.212, 10.451], [3.508, 9.333, 8.192], [3.264, 0.193, 7.298], [6.653, 6.576, 7.849], [2.259, 8.384, 7.729], [7.481, 7.357, 10.306], [4.205, 5.036, 11.754], [3.399, 0.751, 12.08], [4.202, 10.059, 11.223], [0.204, 7.961, 6.217], [2.664, 4.44, 9.572], [7.659, 2.088, 10.393], [6.624, 4.611, 13.009], [6.832, 9.743, 13.415], [9.64, 0.221, 12.425], [8.663, 4.085, 8.843], [6.85, 0.727, 9.951], [3.56, 9.796, 9.734], [4.755, 1.131, 14.458], [8.2, 4.188, 12.968], [1.811, 1.967, 9.259], [0.252, 2.524, 13.507], [9.102, 10.183, 6.422], [2.8, 1.732, 5.086], [9.939, 0.973, 8.651], [10.754, 7.354, 21.83], [5.442, 9.956, 18.588], [7.132, 1.374, 15.847], [7.253, 2.106, 21.833], [5.809, 2.288, 17.939], [2.006, 3.399, 22.205], [3.753, 0.631, 20.443], [1.247, 6.838, 14.681], [10.752, 8.605, 20.247], [3.753, 2.105, 21.831], [5.332, 0.672, 16.811], [0.304, 8.549, 14.602], [8.347, 7.514, 17.046], [7.609, 8.714, 14.834], [9.004, 0.96, 22.257], [3.753, 5.882, 20.445], [7.254, 5.881, 20.445], [9.002, 8.649, 22.205], [9.004, 4.768, 20.732], [0.409, 1.447, 17.389], [10.754, 5.883, 20.441], [2.002, 0.958, 22.255], [1.967, 0.228, 16.731], [9.255, 10.022, 15.24], [9.158, 7.514, 14.324], [10.604, 3.733, 17.67], [3.754, 7.355, 21.832], [5.503, 0.959, 22.256], [2.217, 9.923, 18.651], [9.111, 4.734, 14.101], [10.753, 0.632, 20.444], [3.787, 6.756, 15.168], [2.505, 6.954, 17.661], [5.504, 6.209, 22.257], [5.386, 6.138, 16.174], [7.252, 8.604, 20.248], [10.752, 3.356, 20.25], [0.988, 9.07, 16.377], [7.139, 8.598, 18.108], [8.993, 0.752, 16.813], [7.255, 7.354, 21.832], [3.456, 1.674, 17.286], [2.01, 4.078, 18.464], [5.499, 3.399, 22.205], [9.0, 3.401, 22.207], [3.805, 9.685, 16.484], [7.254, 0.632, 20.445], [6.436, 7.109, 14.802], [9.006, 6.208, 22.257], [5.503, -0.482, 20.732], [5.427, 7.408, 17.746], [8.841, 2.744, 17.147], [3.753, 3.355, 20.247], [3.989, 3.472, 18.042], [7.274, 3.737, 18.037], [2.002, -0.481, 20.73], [5.517, 4.721, 18.638], [5.503, 4.769, 20.732], [5.502, 8.649, 22.205], [9.002, -0.48, 20.732], [7.253, 3.354, 20.249], [10.638, 5.538, 16.812], [3.658, 8.479, 18.13], [2.001, 8.649, 22.203], [6.615, 9.537, 16.402], [9.017, 4.646, 18.668], [3.753, 8.603, 20.248], [10.753, 2.105, 21.833], [2.195, 5.77, 16.046], [2.002, 4.769, 20.732], [2.002, 6.208, 22.257], [8.624, 10.104, 18.401], [5.93, 7.353, 11.769], [8.837, 5.915, 15.744], [6.793, 1.207, 13.806], [4.473, 8.964, 14.337], [3.973, 4.581, 16.416], [0.993, 8.976, 12.802], [8.715, 4.405, 11.42], [1.829, 1.813, 19.142], [8.315, 2.457, 12.969], [7.07, 4.894, 16.416], [10.714, 7.613, 18.128], [2.767, 7.212, 12.92], [10.43, 6.194, 10.864], [1.726, 1.014, 14.917]]}, "run_times": ["melt and quench of 2 cells with the learned potential PET-MAD, 64 runs (158 atoms): 2,750 to 7,012 s each on 4 vCPUs (AMD EPYC, Intel Xeon).", "r²SCAN relaxation, 126 runs (158 atoms): 117 to 786 s each on 16 vCPUs (AMD EPYC, Intel Xeon).", "HSE06 single point, 4 runs (158 atoms): 365 to 646 s each on 16 vCPUs (AMD EPYC)."]}